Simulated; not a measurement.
{"step": "OSiO* → SiO* + O*", "face": "CoAl(110)", "about": "Part of a survey of atoms and small clusters of C, B, Si and P, some with N or O, which a precursor or co-reactant might leave in the thermal atomic layer deposition of CoAl on itself. The slab was cut from the crystal at rev-vdW-DF2's lattice (a = 2.839 Å), and is 6.2 Å thick, with its lowest 50% of atoms held and Al and Co outermost. It's the face that NiAl and RhAl have lowest in rev-vdW-DF2, and its surface energy is 5% above that of CoAl's own lowest, (210), at the middle of the film's range of chemical potentials. In rev-vdW-DF2's tests of this slab with Cl, CO and an adatom, a finer k-mesh than the energies' moved an energy of adsorption by up to 0.02 eV (0.8%), a wider cell (where the site was the same) by 0.006 eV (0.3%), and more held layers by 0.04 eV (1.9%), where the percentages are of those energies' mean size. The clean slab has no moment in rev-vdW-DF2, but r²SCAN+rVV10 has a magnetic state that is 41 meV an atom lower, which isn't used.", "method": "Plane-wave PAW DFT in our DFT code. rev-vdW-DF2 made the structures and vibrations, from starts that learned potentials proposed, and r²SCAN+rVV10, optB88-vdW and RPBE are single points on those structures. optB88-vdW is close kin to rev-vdW-DF2, so their agreement shows little, and RPBE has no dispersion, so it binds large fragments too weakly. A star marks what is adsorbed. Each fragment is alone in its cell on a clean face, where a film that grows is crowded and rough. Energies are electronic, with no zero-point energy unless they say so. The slab is Al32Co32, with its lowest 32 atoms held, in a cell of 0.91 nm² by 22.5 Å, with a dipole correction. Its k-mesh is 2×2 shifted for structures and 3×3 shifted for energies, which are extrapolated from a Gaussian smearing of 0.2 eV. Each energy had a search for lower electronic states. rev-vdW-DF2's also tested for a magnet, and the other methods have spin only where it found one. Wavenumbers are with the slab held still, so by the reduced mass the stretch of a bond to one of its atoms is too low, by up to about half where that atom is much the lighter. Reactants and products are each at their lowest found, and apart, from runs that aren't among those timed here. Atoms count as bonded within 1.22 times the sum of their covalent radii plus 0.1 Å, and hollows of different stacking aren't told apart.", "search": "The learned potential PET-MAD began 18 scans and 40 guesses with the bonds half made, and refined the lowest, which it also tried at 24 other places. Another learned potential climbed from 32 copies of the lowest tops. DFT tried 3 of the lowest paths, and a lower one may exist. Moves between sites and conformers are taken to be faster than the step. One calculator jumped between all these structures, which is the likely cause of any warning on its trajectory's energy.", "known_errors": ["Against 15 barriers of small molecules on Ru, Rh, Ir and NiAl, derived from measurements (three are those of functionals that match molecular beams, one of them RPBE), the mean absolute error was 0.41 eV (46% of the mean size) in rev-vdW-DF2, 0.50 (55%) in r²SCAN+rVV10, 0.35 (39%) in optB88-vdW and 0.16 (18%) in RPBE. On average rev-vdW-DF2 put the 7 from the gas 0.56 eV (77%) too low, the 5 splittings on the surface 0.29 eV (31%) too low and the 3 recombinations 0.28 eV (22%) too high. In rev-vdW-DF2, 29 differences between them of over 0.2 eV (0.87 on average) were 58% off, and 86% had the right sign. So rev-vdW-DF2 missed our pass mark (0.2 eV and 25%, with differences under 50% off and 85% right in sign). RPBE met it. Trends between faces are barely tested. No measured case had a halogen, a precursor or a large ligand, or was on Mo or a silicide.", "No measured case had B, Si, P, a bare cluster or a C–C scission, and the error in an energy of formation grows with each atom.", "A random 162 steps were searched again on PET-MAD alone, about three times as hard and from another seed. In rev-vdW-DF2 its top was over 0.1 eV lower (about 14% of a typical barrier) in 24, and that much higher in 11. Only 10 of the lower ones were converged saddles that lead to the products, and those were at most 0.5 eV lower.", "As a test of the program alone, VASP made r²SCAN+rVV10 single points on the same structures for 1099 steps of smaller fragments without spin. Its barriers differed from our DFT code's by a mean 0.004 eV (0.6% of their mean size), and by at most 0.03."], "outcome": "The top is a saddle that was converged on DFT's forces, with a negative curvature along its mode. DFT relaxations from its two sides gave the structures before and after it. Those could stop at 0.05 eV/Å, so either may be a shelf and no true minimum.", "top_above_the_reactants_eV": {"rev-vdW-DF2": 0.47, "r²SCAN+rVV10": 0.3, "optB88-vdW": 0.49, "RPBE": 0.78, "range": "0.48 eV, 94% of their mean size (0.19 eV without RPBE)"}, "reaction_energy_eV": {"rev-vdW-DF2": 0.15, "r²SCAN+rVV10": 0.01, "optB88-vdW": 0.18, "RPBE": 0.45, "range": "0.44 eV, 223% of their mean size (0.17 eV without RPBE)", "signs": "too near zero to tell"}, "rates": {"about": "By transition-state theory, at kT/h over the highest in free energy of the top and the two sides, with no tunnelling, diffusion or count of equivalent paths. Where two fragments meet, a constant is per site, and is to be multiplied by both coverages. The adsorbate's atoms vibrate harmonically on a rigid slab, with imaginary modes and those under 50 cm⁻¹ raised to that, which understates the entropy of what is loosely bound.", "°C": [200, 300, 400], "forward": {"rev-vdW-DF2_zero_point_change_to_the_top_eV": -0.05, "rev-vdW-DF2_prefactor_over_the_top_at_300_°C_per_s": "5.2e+12", "log10_rate_constant_per_s": {"rev-vdW-DF2": [8.2, 9.0, 9.6], "r²SCAN+rVV10": [10.0, 10.5, 10.9], "optB88-vdW": [8.0, 8.9, 9.5], "RPBE": [5.0, 6.4, 7.3], "range": [5.0, 4.1, 3.6], "range_without_RPBE": [2.0, 1.6, 1.4]}}, "backward": {"rev-vdW-DF2_zero_point_change_to_the_top_eV": -0.02, "rev-vdW-DF2_prefactor_over_the_top_at_300_°C_per_s": "7.2e+12", "log10_rate_constant_per_s": {"rev-vdW-DF2": [9.6, 10.2, 10.6], "r²SCAN+rVV10": [9.9, 10.5, 10.8], "optB88-vdW": [9.8, 10.3, 10.7], "RPBE": [9.6, 10.2, 10.6], "range": [0.3, 0.3, 0.2], "range_without_RPBE": [0.3, 0.3, 0.2]}}}, "in_rev-vdW-DF2": {"apart": {"OSiO*": "O to 1 Al (×2); Si to 2 Al and 2 Co", "O*": "O to 2 Al and 1 Co", "SiO*": "O to 1 Al and 1 Co; Si to 2 Al and 2 Co"}, "along_the_path": {"before": {"eV_against_the_top_on_the_structures_mesh": -0.29, "parting_O1–Si2_Å": 1.74, "bonded": "O to 2 Al and 1 Co (×2); Si to 2 Al and 2 Co"}, "top": {"eV_against_the_top_on_the_structures_mesh": 0.0, "parting_O1–Si2_Å": 2.87, "bonded": "O to 2 Al and 1 Co; Si to 2 Al and 2 Co; O to 1 Al and 1 Co"}, "after": {"eV_against_the_top_on_the_structures_mesh": -0.14, "parting_O1–Si2_Å": 3.33, "bonded": "O to 2 Al and 1 Co; Si to 2 Al and 2 Co; O to 1 Al and 1 Co"}}, "at_the_top": {"bonds_to_the_slab_Å": {"O1–Al(s)": [1.81, 1.81], "O1–Co(s)": [2.18], "Si2–Co(s)": [2.17, 2.63], "Si2–Al(s)": [2.69, 2.87], "O3–Al(s)": [1.91], "O3–Co(s)": [2.13]}, "own_bonds_Å": {"Si2–O3": 1.69}, "bader_charge_e": -1.98, "bader_charges_e": {"O1": -1.5, "Si2": 1.07, "O3": -1.56}, "work_function_eV": {"clean": 5.0, "with_it": 4.97}, "d_band_centre_of_the_bonded_atoms_when_clean_eV": -0.72, "largest_move_of_a_slab_atom_Å": 0.15, "wavenumbers_cm-1": "32i 121 175 214 279 362 423 535 703", "structure_Å": "O1 0.00 0.00 0.98; Si2 2.74 0.36 1.75; O3 2.90 -1.30 1.50; Al(s) -0.95 -1.20 0.03; Al(s) 0.71 1.34 -0.01; Co(s) 1.56 -1.04 -0.14; Al(s) 4.10 -1.19 0.03; Co(s) 3.19 1.28 -0.17"}}, "run_times": ["a search for a fragment's poses with the learned potential PET-MAD (67 atoms): 339 s on 16 vCPUs (AMD EPYC).", "a search for a step's saddles with the learned potential PET-MAD (67 atoms): 344 s on 16 vCPUs (Intel Xeon).", "rev-vdW-DF2 search for a saddle and its ends in our DFT code, with the learned potential PET-MAD choosing the steps, 2 runs (67 atoms): 514 to 549 s each on 16 vCPUs (Intel Xeon).", "rev-vdW-DF2 relaxation of a slab in our DFT code (64 atoms): 17 s on 16 vCPUs (AMD EPYC).", "rev-vdW-DF2 single point on a slab in our DFT code, with a search for lower electronic states, 3 runs (64 to 67 atoms): 11 to 297 s each on 16 vCPUs (AMD EPYC).", "r²SCAN+rVV10 single point on a slab in our DFT code, with a search for lower electronic states, 2 runs (64 to 67 atoms): 62 to 281 s each on 16 vCPUs (AMD EPYC, Intel Xeon).", "optB88-vdW single point on a slab in our DFT code, with a search for lower electronic states, 2 runs (64 to 67 atoms): 23 to 47 s each on 16 vCPUs (AMD EPYC, Intel Xeon).", "RPBE single point on a slab in our DFT code, with a search for lower electronic states, 2 runs (64 to 67 atoms): 15 to 26 s each on 16 vCPUs (AMD EPYC).", "searches for saddles and their ends with a learned potential, and not DFT (67 atoms): 5 s on one shared H100.", "rev-vdW-DF2 force constants of an adsorbate by finite differences in our DFT code (67 atoms): 197 s on 16 vCPUs (Intel Xeon)."]}